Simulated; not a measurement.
{"formula": "ZrIrBi", "space_group": "F-43m", "property": "elastic stiffness", "method": {"name": "r²SCAN, from the stresses under strains of about 1% with the atoms relaxed, at 0 K", "program": "dft", "known_error": "In our tests of r²SCAN on semiconductors and insulators without moments, the bulk modulus was typically 6% from the measured one (167 crystals), and the shear modulus 4%, mostly too high (57)."}, "notes": ["The constants are the independent ones, in Voigt's notation.", "The first three moduli are a polycrystal's, as Hill's means of Reuss's and Voigt's bounds, and they give the sound speeds and the Debye temperature. The hydrostatic bulk modulus is a single crystal's, in the limit of zero pressure. The minimum conductivity is Cahill's estimate of what vibrations alone would carry in the same solid fully disordered, at high temperature, and isn't the crystal's.", "An elastically stable crystal can still have unstable vibrations.", "The values leave out spin–orbit coupling.", "The remaining notes are on the crystal's structure and ground state.", "Without spin–orbit coupling, the gap in r²SCAN of a compound of Pb, Bi or Po can be far wider than the real one, as it is in PbTe and Bi₂Te₃.", "With spin–orbit coupling a gap in r²SCAN is usually too narrow, so it needn't be nearer the real one than the gap without."], "structure": {"cell": {"a": 6.443}, "sites": [["Zr", "4a", 0, 0, 0], ["Ir", "4c", 0.25, 0.25, 0.25], ["Bi", "4b", 0.5, 0.5, 0.5]], "relaxed_in": "r²SCAN", "starting_structure": "a calculated one, made by putting other elements into a structure from the Materials Project or the Crystallography Open Database and relaxing it with the learned potential PET-OMat"}, "values": {"bulk_modulus_GPa": 146, "shear_modulus_GPa": 62.9, "young_modulus_GPa": 165, "poisson_ratio": 0.31, "elastically_stable": true, "elastic_constants_GPa": {"C11": 232, "C12": 103, "C44": 61.7}, "density_g_per_cm3": 12.2, "hydrostatic_bulk_modulus_GPa": 146, "bulk_modulus_bounds_GPa": [146, 146], "shear_modulus_bounds_GPa": [62.9, 63.0], "universal_anisotropy_index": 0.01, "bulk_over_shear_modulus": 2.32, "young_moduli_along_x_y_z_GPa": [169, 169, 169], "linear_compressibilities_along_x_y_z_per_TPa": [2.28, 2.28, 2.28], "longitudinal_sound_speed_km_per_s": 4.34, "transverse_sound_speed_km_per_s": 2.27, "mean_sound_speed_km_per_s": 2.54, "debye_temperature_K": 268, "minimum_lattice_thermal_conductivity_W_per_m_K": 0.62}, "ground_state": {"method": "r²SCAN", "program": "dft", "energy_above_hull_meV_per_atom": 0, "magnetic_order": "none"}, "run_times": {"this_property": ["r²SCAN relaxation in a fixed cell for the elastic constants (3 atoms, 9×9×9 k-mesh, 4 steps): 3 s on one H100 GPU.", "r²SCAN relaxation in a fixed cell for the elastic constants (3 atoms, 9×9×9 k-mesh, 3 steps): 14 s on 16 vCPUs (Intel Xeon).", "Together these used 3.7 vCPU-minutes and 3 s of an H100."]}}